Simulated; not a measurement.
{"material": "amorphous SiO₂/largely crystalline HfO₂ with an oxide layer of W, at 10.9×10¹⁴ cations/cm²", "family": "thinner and thicker dipole layers between amorphous silica and largely crystalline hafnia", "design": {"dopant": "W", "codopant": null, "share": 50, "cations": 12}, "added_cations_1e14_per_cm2": {"W": 10.88}, "method": "Learned potentials made this structure. NEP89 quenched the two films, and PET-MAD relaxed them, and then, with every mass set to 25 u, melted the middle of the stack at 5000 K, held it at 3200 K for 4.5 ps, cooled it to 1400 K in 9 ps and then to 100 K, and relaxed it. r²SCAN at 500 eV (PAW, Γ point, dipole correction) then relaxed it for up to 12 steps, towards 0.12 eV/Å. Atoms tagged 0 stayed where the potentials put them, and those tagged 2 moved as one body. The undoped stacks' and crystalline oxides' values were calculated beforehand in the DFT code, with the same PAW files. A threshold shift is the vacuum step of a blank, which is the same stack with a layer of HfO₂, less this stack's. Each film's order is measured by the strongest Bragg peak of its outermost 12 cations, which is 1 in a perfect crystal. With only that many atoms, even a glass has a sizeable peak by chance. They are mostly atoms that are held during the melt, so either film can be less ordered nearer the layer. A cell counts only if a chain of bonds to oxygen joins the silica to the hafnia. By our own rule, a bond is within 1.25 times the sum of two covalent radii, or 3.1 Å for Ag, Cd, Hg, Tl, Pb, Bi and Po. This test wasn't applied to the blank's cells, or to those of the check against measurements. The blank's layer has as many cations as this one. What HSE06 adds to the blank is taken from a blank with eight.", "check_against_measurements": "At this dose the method failed its check. With La, Al and Y, mean shifts from the blank were 0.37 V off, where predicting no shift gives 0.29, though the three came out in the measured order. From the stack with no layer, which wasn't the check's zero, they were 0.20 V off. The measured values were interpolated or scaled from other doses, and the other elements and quantities are unchecked at this one. No measured shift was compared for W.", "limits": "There is no silicon channel, gate metal or fixed charge, and the layer was put at the interface by hand. The potentials have no explicit long-range electrostatics. PET-MAD's energies favour large dipoles more than r²SCAN's do, so it probably exaggerates differences between layers. The slab's free faces can set its gap. The melt's height is fixed by an assumed volume for each oxide, which the added thickness mostly repeats.", "zero_of_the_shifts": "The blank only adds HfO₂ to HfO₂, which should shift nothing, yet its vacuum step lies 0.41 ± 0.05 V from that of the stack with no layer, for an unknown cause. So the zero of these shifts is unsure by about that much, and those from the blank were mostly more negative than the measured ones. This layer's mean shift is negative from the blank and positive from the stack with no layer, so the calculation doesn't show which way it moves a threshold.", "threshold_shift_of_all_cells_V": {"mean": -0.392, "standard_error": 0.086, "cells": 108, "mean_from_the_stack_with_no_layer": 0.01}, "r2SCAN": {"vacuum_step_hafnia_less_silica_eV": -1.605, "slab_gap_eV": 2.201, "highest_filled_state_shares": {"O": 0.94, "Si": 0.0, "Hf": 0.05, "W": 0.0}, "lowest_empty_state_shares": {"O": 0.41, "Si": 0.0, "Hf": 0.03, "W": 0.56}, "threshold_shift_V": -1.186, "largest_force_left_eV_per_angstrom": 0.411, "dopants": {"W": {"effective_coordination_number": 4.75, "oxygen_bond_angstrom": 1.85, "share_of_its_oxygens_on_Si": 0.12, "share_of_its_oxygens_on_Hf": 0.46}}, "strongest_Bragg_peak_of_the_outermost": {"Hf": 1.0, "Si": 0.59}, "fewest_bonds_to_cut_to_part_the_films": 3, "Si_O_Si_bridges": 45, "oxygens_on_one_Si": 6, "O_O_bonds": 0}, "structure_from_the_learned_potentials": {"cell_angstrom": [10.5, 10.5, 33.0], "elements": "O O O O O O Si O O O O Si O Si O O O O O O Si Si O O O Si O O Si Si O O Si O O O Si Si O O O Si O Si O Si O O O O O Si Si Si O O Si Si O Si O Si O Si O O O Si O O O Si O Hf Hf O O Hf O Hf Hf O O Hf O O Hf O O O O O Hf Hf Hf O O O O O O Hf O Hf O O O Hf O Hf O Hf Hf Hf O O Hf O O O O O O Hf O O O O O O O O Hf O O O Hf Hf O O Hf Hf O O O O W O O W O O O W O O O O W O W O O O W O O O O O W O W O O O O O W O O O W O O W O W O O O O", "tags": "011100101001001010101011100101000010110010110100011001110010010011011101122211221122222221111111222122221222111221111121211112221121122121222111111111111111111111111111111111111111111111111111", "positions_angstrom": [[5.513, 0.102, 5.647], [10.131, 5.999, 12.095], [2.427, 10.014, 11.372], [6.307, 7.178, 10.432], [1.048, 9.253, 6.411], [4.401, 6.578, 8.535], [4.36, 3.517, 9.779], [0.268, 1.223, 5.606], [5.909, 0.98, 12.611], [9.171, 1.807, 7.592], [7.974, 6.078, 5.478], [4.742, 2.049, 12.33], [6.774, 4.021, 6.456], [9.333, 6.546, 8.22], [7.992, 7.029, 12.49], [2.059, 8.61, 8.724], [10.205, 9.672, 16.401], [5.366, 3.629, 8.538], [9.478, 6.775, 9.788], [2.837, 3.448, 9.098], [5.111, 7.673, 9.476], [8.251, 4.642, 6.256], [4.852, 4.714, 10.767], [8.17, 10.258, 11.92], [5.16, 3.477, 12.983], [6.03, 10.327, 8.661], [4.247, 4.987, 6.493], [6.301, 0.076, 10.209], [10.263, 1.562, 8.745], [2.387, 8.697, 10.349], [8.074, 7.434, 7.665], [4.642, 2.486, 6.239], [9.298, 1.867, 5.972], [9.106, 3.44, 5.534], [0.876, 1.964, 13.514], [2.879, 0.58, 6.146], [6.575, 10.278, 11.784], [0.273, 6.494, 10.738], [4.71, 0.629, 8.12], [7.489, 8.835, 5.551], [10.383, 3.271, 19.576], [4.408, 0.924, 6.53], [1.258, 7.744, 11.013], [0.048, 3.003, 12.518], [7.22, 0.104, 7.608], [5.765, 4.751, 12.142], [5.75, 8.758, 8.424], [9.016, 5.047, 7.646], [2.831, 7.26, 6.59], [7.4, 4.612, 12.044], [9.719, 0.48, 9.828], [1.318, 0.357, 6.526], [1.547, 7.996, 7.317], [1.439, 3.816, 9.933], [5.297, 1.046, 20.062], [1.19, 5.406, 9.915], [7.268, 7.373, 6.232], [4.265, 6.544, 6.913], [6.04, 8.879, 12.373], [5.257, 3.793, 6.925], [1.049, 0.831, 8.063], [6.492, 7.348, 12.059], [5.643, 7.14, 6.271], [7.098, 10.354, 5.996], [4.486, 2.202, 10.731], [3.939, 8.251, 10.438], [0.276, 7.023, 7.6], [8.68, 5.484, 12.772], [5.494, 6.239, 12.753], [0.225, 3.011, 9.25], [8.124, 0.929, 5.334], [9.48, 0.508, 11.429], [2.022, 1.99, 23.759], [0.36, 1.843, 27.235], [0.361, 7.098, 27.234], [5.614, 2.996, 27.657], [7.579, 0.204, 21.285], [7.576, 3.581, 23.155], [9.115, 8.247, 27.658], [9.112, 9.683, 26.13], [0.412, 0.517, 23.524], [0.019, 0.812, 19.556], [2.106, 8.245, 27.66], [7.36, 7.099, 27.238], [7.36, 0.594, 25.649], [3.86, 0.593, 25.647], [2.111, 4.432, 26.137], [5.611, 8.247, 27.666], [9.111, 5.805, 27.607], [3.323, 9.911, 18.498], [8.801, 1.69, 23.125], [5.81, 4.73, 23.981], [3.593, 8.742, 22.975], [0.569, 8.612, 20.617], [7.372, 0.022, 23.303], [7.476, 5.7, 22.216], [7.364, 3.32, 25.842], [3.861, 5.845, 25.652], [0.364, 5.836, 25.654], [2.482, 9.064, 21.11], [0.362, 3.31, 25.844], [3.86, 7.096, 27.238], [5.608, 0.556, 27.604], [2.11, 9.681, 26.128], [2.095, 4.643, 24.011], [0.361, 8.56, 25.835], [2.114, 5.803, 27.608], [5.612, 4.436, 26.132], [3.746, 3.382, 22.68], [4.23, 1.51, 23.673], [2.619, 1.015, 20.163], [5.61, 9.684, 26.134], [9.115, 4.434, 26.136], [7.123, 6.818, 23.826], [2.3, 7.126, 23.304], [0.6, 2.034, 21.862], [9.142, 1.358, 21.08], [7.377, 8.398, 22.53], [2.109, 2.992, 27.665], [5.43, 9.956, 24.004], [3.861, 3.319, 25.848], [6.07, 1.505, 17.47], [3.514, 7.26, 19.034], [3.906, 5.552, 23.411], [6.744, 4.979, 16.705], [9.11, 0.553, 27.602], [3.862, 8.567, 25.849], [0.36, 0.586, 25.65], [1.289, 6.616, 20.18], [9.167, 9.919, 24.094], [7.36, 5.846, 25.654], [5.298, 9.658, 16.187], [8.1, 7.264, 21.024], [9.111, 2.995, 27.662], [5.609, 5.805, 27.606], [6.181, 1.972, 23.416], [7.361, 1.85, 27.231], [0.244, 6.254, 23.526], [7.36, 8.567, 25.847], [2.11, 0.551, 27.6], [3.86, 1.846, 27.233], [1.598, 9.994, 17.043], [2.049, 9.809, 23.966], [4.989, 7.265, 23.507], [4.872, 8.809, 21.21], [9.641, 4.072, 13.24], [9.277, 8.708, 17.695], [9.134, 8.364, 19.592], [7.907, 2.887, 15.212], [8.675, 4.009, 19.474], [4.38, 4.883, 18.662], [6.567, 6.766, 19.528], [0.161, 10.321, 12.306], [1.347, 1.999, 19.409], [8.189, 7.591, 16.99], [9.467, 2.078, 11.746], [6.819, 4.219, 19.184], [10.366, 10.133, 21.777], [4.086, 10.121, 20.288], [3.885, 0.356, 22.166], [1.804, 0.419, 12.997], [8.845, 4.02, 17.662], [5.308, 7.063, 17.163], [9.087, 4.405, 24.06], [0.987, 5.613, 16.688], [0.107, 7.053, 17.207], [1.842, 4.932, 18.178], [3.625, 5.694, 21.332], [2.876, 8.561, 16.522], [1.307, 3.404, 11.516], [1.818, 3.382, 22.405], [0.556, 4.678, 22.203], [6.715, 0.689, 18.793], [1.704, 1.585, 17.689], [1.907, 10.151, 14.556], [8.028, 10.073, 17.993], [9.007, 5.664, 19.893], [8.274, 5.604, 14.461], [5.944, 5.615, 18.291], [8.285, 3.319, 21.255], [8.043, 1.869, 19.294], [5.595, 9.461, 18.876], [4.519, 8.711, 17.349], [2.214, 3.533, 20.494], [0.761, 9.068, 18.573], [8.319, 4.4, 15.816], [9.075, 7.051, 24.17], [2.793, 5.831, 19.716], [10.307, 4.526, 15.823], [3.382, 1.421, 12.974], [2.169, 6.044, 15.547], [10.027, 7.342, 21.829]]}, "structure_after_r2SCAN": {"cell_angstrom": [10.5, 10.5, 33.0], "elements": "O O O O O O Si O O O O Si O Si O O O O O O Si Si O O O Si O O Si Si O O Si O O O Si Si O O O Si O Si O Si O O O O O Si Si Si O O Si Si O Si O Si O Si O O O Si O O O Si O Hf Hf O O Hf O Hf Hf O O Hf O O Hf O O O O O Hf Hf Hf O O O O O O Hf O Hf O O O Hf O Hf O Hf Hf Hf O O Hf O O O O O O Hf O O O O O O O O Hf O O O Hf Hf O O Hf Hf O O O O W O O W O O O W O O O O W O W O O O W O O O O O W O W O O O O O W O O O W O O W O W O O O O", "tags": "011100101001001010101011100101000010110010110100011001110010010011011101122211221122222221111111222122221222111221111121211112221121122121222111111111111111111111111111111111111111111111111111", "positions_angstrom": [[5.513, 0.102, 5.647], [10.038, 5.913, 12.081], [2.458, 10.006, 11.235], [6.313, 7.201, 10.445], [1.048, 9.253, 6.411], [4.401, 6.578, 8.535], [4.361, 3.53, 9.772], [0.268, 1.223, 5.606], [6.046, 1.068, 12.577], [9.171, 1.807, 7.592], [7.974, 6.078, 5.478], [4.815, 2.065, 12.308], [6.774, 4.021, 6.456], [9.333, 6.546, 8.22], [7.921, 7.149, 12.552], [2.059, 8.61, 8.724], [10.763, 9.073, 15.987], [5.366, 3.629, 8.538], [9.472, 6.764, 9.793], [2.837, 3.448, 9.098], [5.118, 7.669, 9.469], [8.251, 4.642, 6.256], [4.824, 4.744, 10.757], [8.221, 10.198, 11.903], [5.174, 3.504, 12.966], [6.03, 10.327, 8.661], [4.247, 4.987, 6.493], [6.333, 0.093, 10.199], [10.263, 1.562, 8.745], [2.386, 8.622, 10.322], [8.074, 7.434, 7.665], [4.642, 2.486, 6.239], [9.298, 1.867, 5.972], [9.106, 3.44, 5.534], [1.045, 1.806, 13.514], [2.879, 0.58, 6.146], [6.629, 10.311, 11.769], [0.246, 6.454, 10.754], [4.71, 0.629, 8.12], [7.489, 8.835, 5.551], [11.001, 2.64, 18.962], [4.408, 0.924, 6.53], [1.248, 7.7, 11.03], [0.208, 2.862, 12.566], [7.22, 0.104, 7.608], [5.734, 4.794, 12.128], [5.75, 8.758, 8.424], [9.016, 5.047, 7.646], [2.831, 7.26, 6.59], [7.387, 4.684, 11.998], [9.74, 0.481, 9.84], [1.318, 0.357, 6.526], [1.547, 7.996, 7.317], [1.452, 3.781, 9.95], [5.851, 0.402, 19.591], [1.174, 5.366, 9.966], [7.268, 7.373, 6.232], [4.265, 6.544, 6.913], [5.981, 8.954, 12.355], [5.257, 3.793, 6.925], [1.049, 0.831, 8.063], [6.417, 7.422, 12.069], [5.643, 7.14, 6.271], [7.098, 10.354, 5.996], [4.531, 2.222, 10.717], [3.929, 8.173, 10.453], [0.276, 7.023, 7.6], [8.558, 5.632, 12.744], [5.459, 6.276, 12.746], [0.219, 2.997, 9.288], [8.124, 0.929, 5.334], [9.546, 0.446, 11.446], [2.567, 1.294, 23.246], [0.906, 1.108, 26.715], [0.907, 6.362, 26.713], [6.16, 2.261, 27.136], [8.14, -0.495, 20.715], [8.137, 2.866, 22.594], [9.661, 7.512, 27.138], [9.658, 8.948, 25.609], [0.968, -0.194, 23.006], [0.584, 0.157, 19.01], [2.652, 7.51, 27.139], [7.906, 6.364, 26.718], [7.906, -0.142, 25.128], [4.406, -0.142, 25.126], [2.657, 3.697, 25.616], [6.157, 7.512, 27.146], [9.657, 5.07, 27.087], [3.903, 9.275, 17.986], [9.343, 0.964, 22.582], [6.368, 4.006, 23.458], [4.196, 8.048, 22.49], [1.176, 7.896, 20.138], [7.924, -0.7, 22.758], [8.05, 5.004, 21.696], [7.91, 2.584, 25.322], [4.407, 5.11, 25.131], [0.91, 5.101, 25.134], [3.091, 8.374, 20.616], [0.908, 2.575, 25.324], [4.406, 6.36, 26.718], [6.154, -0.18, 27.083], [2.656, 8.945, 25.608], [2.657, 3.935, 23.491], [0.907, 7.825, 25.315], [2.66, 5.068, 27.088], [6.158, 3.701, 25.612], [4.302, 2.685, 22.178], [4.783, 0.824, 23.173], [3.171, 0.308, 19.681], [6.156, 8.949, 25.614], [9.661, 3.699, 25.615], [7.704, 6.098, 23.318], [2.885, 6.426, 22.809], [1.158, 1.355, 21.325], [9.714, 0.661, 20.545], [7.945, 7.697, 22.039], [2.655, 2.257, 27.144], [5.98, 9.231, 23.487], [4.407, 2.583, 25.327], [6.621, 0.84, 17.023], [4.152, 6.654, 18.545], [4.482, 4.848, 22.906], [7.33, 4.31, 16.271], [9.656, -0.182, 27.082], [4.408, 7.832, 25.329], [0.906, -0.149, 25.13], [1.924, 5.935, 19.671], [9.717, 9.215, 23.566], [7.906, 5.111, 25.134], [5.957, 9.019, 15.687], [8.679, 6.578, 20.516], [9.657, 2.26, 27.141], [6.155, 5.07, 27.086], [6.73, 1.252, 22.868], [7.907, 1.114, 26.711], [0.828, 5.563, 23.013], [7.906, 7.832, 25.327], [2.656, -0.185, 27.08], [4.406, 1.11, 26.712], [2.186, 9.373, 16.587], [2.606, 9.101, 23.447], [5.569, 6.554, 23.009], [5.474, 8.146, 20.726], [9.835, 3.941, 13.363], [9.879, 8.098, 17.284], [9.751, 7.728, 19.169], [8.407, 2.352, 14.787], [9.275, 3.376, 18.937], [5.012, 4.256, 18.161], [7.238, 6.16, 19.004], [0.238, 10.233, 12.293], [1.93, 1.337, 18.92], [8.87, 6.886, 16.627], [9.563, 2.01, 11.819], [7.426, 3.609, 18.782], [10.962, 9.444, 21.254], [4.66, 9.438, 19.795], [4.453, -0.32, 21.666], [1.946, 0.285, 12.901], [9.39, 3.506, 17.119], [5.908, 6.456, 16.676], [9.61, 3.67, 23.543], [1.703, 4.986, 16.175], [0.834, 6.447, 16.614], [2.533, 4.305, 17.67], [4.257, 5.03, 20.83], [3.487, 7.988, 15.971], [1.39, 3.338, 11.533], [2.38, 2.688, 21.887], [1.115, 3.977, 21.692], [7.282, 0.053, 18.352], [2.324, 0.942, 17.206], [2.222, 9.856, 14.344], [8.579, 9.399, 17.562], [9.643, 5.01, 19.407], [8.371, 5.418, 14.375], [6.583, 4.992, 17.774], [8.949, 2.644, 20.731], [8.632, 1.241, 18.769], [6.154, 8.816, 18.398], [5.122, 8.096, 16.831], [2.808, 2.837, 20.001], [1.35, 8.375, 18.103], [9.014, 3.858, 15.237], [9.647, 6.33, 23.671], [3.46, 5.201, 19.203], [11.006, 3.823, 15.444], [3.493, 1.328, 12.912], [2.869, 5.333, 14.979], [10.635, 6.647, 21.352]]}, "notes_on_the_results": {"note": "This is one small cell. Its step scatters from cell to cell by 0.6 to 1.2 V, depending on the layer, so only the mean of many is a prediction. A state's shares are as the DFT code divides it among the atoms, and another division would give other shares. In 25 of the 108 cells in the mean, cutting 3 bonds or fewer would part the two films. The other 83 have a mean shift of −0.36 ± 0.10 V."}, "run_times": ["melt and quench of 2 cells with the learned potential PET-MAD, 64 runs (192 atoms): 2,823 to 6,207 s each on 4 vCPUs (AMD EPYC, Intel Xeon).", "r²SCAN relaxation, 128 runs (192 atoms): 179 to 1,510 s each on 16 vCPUs (AMD EPYC, Intel Xeon).", "HSE06 single point, 4 runs (192 atoms): 663 to 1,367 s each on 16 vCPUs (AMD EPYC, Intel Xeon)."]}